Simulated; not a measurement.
{"formula": "Sc8P3S4", "space_group": "C2/m", "property": "Bader charges", "method": {"name": "r²SCAN, with Bader's analysis of the density", "program": "our DFT code", "known_error": "In our tests on over 100 crystals, our DFT code's and VASP's mean charges of an element differed by 0.01 e in the median, and by about 0.3 e at most, in perchlorates, where our DFT code's match a calculation with all the electrons."}, "notes": ["Sites are numbered by element in the order of the structure's list, and are given only where an element's atoms differ by 0.05 e or more.", "A Bader charge is not an oxidation state: in a salt it's usually smaller, and in an alloy it also counts how the atoms share the space.", "Our own script averages the atoms' charges, and gives any maximum of the density on a bond between two like atoms of a non-metal or metalloid to those atoms.", "Electrons between the atoms, as in an electride, count as an atom's unless the density has a maximum there."], "structure": {"cell": {"a": 10.424, "b": 10.439, "c": 7.37, "beta": 134.87}, "sites": [["Sc", "4g", 0, 0.2464, 0], ["Sc", "4h", 0, 0.2528, 0.5], ["Sc", "4i", 0.2491, 0, 0.4965], ["Sc", "4i", 0.2511, 0, 0.0072], ["P", "2a", 0, 0, 0], ["P", "4f", 0.25, 0.25, 0.5], ["S", "2b", 0, 0.5, 0], ["S", "2d", 0, 0.5, 0.5], ["S", "4e", 0.25, 0.25, 0]], "relaxed_in": "r²SCAN", "starting_structure": "a calculated one from the Alexandria database"}, "values": {"mean_charges_e": {"Sc": 1.54, "P": -1.97, "S": -1.6}, "charges_of_unlike_sites_e": {"Sc1": 1.69, "Sc2": 1.49, "Sc3": 1.52, "Sc4": 1.46}, "mean_basin_volumes_Å3": {"Sc": 12.6, "P": 27.8, "S": 25.0}}, "ground_state": {"method": "r²SCAN", "program": "our DFT code", "energy_above_hull_meV_per_atom": 16, "magnetic_order": "none"}, "run_times": {"this_property": ["Our DFT code, r²SCAN single point with Bader charges (15 atoms, 300 k-points): 17 s on 16 vCPUs (AMD EPYC)."]}}